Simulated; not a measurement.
{"material": "amorphous SiO₂/largely crystalline HfO₂ with an oxide layer of 75% Ag and 25% Sr", "family": "dipole layers between amorphous silica and largely crystalline hafnia", "design": {"dopant": "Ag", "codopant": "Sr", "share": 25}, "added_cations_1e14_per_cm2": {"Ag": 5.44, "Sr": 1.81}, "method": "Learned potentials made this structure. NEP89 quenched the two films, and PET-MAD relaxed them, and then, with every mass set to 25 u, melted the middle of the stack at 5000 K, held it at 3200 K for 4.5 ps, cooled it to 1400 K in 9 ps and then to 100 K, and relaxed it. r²SCAN at 500 eV (PAW, Γ point, dipole correction) then relaxed it for up to 12 steps, towards 0.12 eV/Å. Atoms tagged 0 stayed where the potentials put them, and those tagged 2 moved as one body. The undoped stacks' and crystalline oxides' values were calculated beforehand in the DFT code, with the same PAW files. A threshold shift is the vacuum step of a blank, which is the same stack with a layer of HfO₂, less this stack's.", "check_against_measurements": "This method missed its check: for six elements, differences between mean shifts were 0.32 V off, where 0.25 was allowed and predicting no change gives 0.44. That supports a large change's direction, and not its size. The other quantities are unchecked. No measured shift was compared for Ag. Measured with Sr alone, in other stacks: the most negative of five caps of unknown dose (Kirsch et al., Applied Physics Letters, 2008), whose shifts were 0.25 to 0.6 V in size (Sivasubramani et al., VLSI Symposium 2007).", "limits": "There is no silicon channel, gate metal or fixed charge, and the layer was put at the interface by hand. The potentials have no explicit long-range electrostatics. PET-MAD's energies favour large dipoles more than r²SCAN's do, so it probably exaggerates differences between layers. The slab's free faces can set its gap. The melt's height is fixed by an assumed volume for each oxide, which the added thickness mostly repeats.", "note": "This is one small glass. Its step scatters from glass to glass by 0.6 to 1.2 V, depending on the layer, so only the mean of many is a prediction. A state's shares are as the DFT code divides it among the atoms, and another division would give other shares.", "zero_of_the_shifts": "The blank only adds HfO₂ to HfO₂, which should shift nothing, yet its vacuum step lies 0.26 ± 0.05 V from that of the stack with no layer, for an unknown cause. So the zero of these shifts is unsure by about that much, and those from the blank were mostly more negative than the measured ones.", "threshold_shift_of_all_cells_V": {"mean": -1.051, "standard_error": 0.075, "cells": 123, "mean_from_the_stack_with_no_layer": -0.787}, "r2SCAN": {"vacuum_step_hafnia_less_silica_eV": 0.153, "slab_gap_eV": 2.212, "highest_filled_state_shares": {"Si": 0.01, "O": 0.43, "Hf": 0.02, "Ag": 0.54, "Sr": 0.0}, "lowest_empty_state_shares": {"Si": 0.07, "O": 0.45, "Hf": 0.01, "Ag": 0.46, "Sr": 0.01}, "threshold_shift_V": -2.128, "largest_force_left_eV_per_angstrom": 0.249, "dopants": {"Ag": {"effective_coordination_number": 2.82, "oxygen_bond_angstrom": 2.285, "share_of_its_oxygens_on_Si": 0.6, "share_of_its_oxygens_on_Hf": 0.47}, "Sr": {"effective_coordination_number": 4.23, "oxygen_bond_angstrom": 2.494, "share_of_its_oxygens_on_Si": 0.75, "share_of_its_oxygens_on_Hf": 0.38}}, "Si_O_Si_bridges": 43, "oxygens_on_one_Si": 10, "O_O_bonds": 0}, "structure_from_the_learned_potentials": {"cell_angstrom": [10.5, 10.5, 29.0], "elements": "Si Si O O O Si O Si Si O O Si O O Si O O O O O O Si O O Si Si Si Si O O O Si O O O O Si O Si O O O O O Si O O O Si O O Si O Si O O Si O O O Si O Si O O O O O Si O Si O O O O Hf O Hf O Hf O O Hf O Hf Hf O O Hf O O O Hf O Hf O Hf O O O Hf O Hf O Hf Hf O Hf O O O O O O O O O O O O Hf O O O O Hf Hf O O Hf O O O Hf Hf Hf O Hf O O Hf O O O O Ag Ag O O O Ag Sr Ag Ag Ag Sr O", "tags": "0110110001000111101101101011110110011101111111001001001110100000110001002121111122221222211212122111112211122121112121212212121212222122211122111111111111111", "positions_angstrom": [[5.265, 9.789, 6.428], [7.594, 5.722, 9.448], [0.205, 0.753, 15.355], [4.364, 3.748, 6.833], [8.603, 5.217, 10.583], [0.358, 2.129, 16.18], [2.082, 4.79, 7.484], [4.171, 7.804, 8.442], [0.012, 1.104, 7.155], [4.454, 10.296, 11.78], [4.382, 6.175, 8.161], [0.307, 8.926, 6.164], [2.952, 1.602, 7.638], [2.394, 8.704, 14.866], [7.64, 8.081, 10.882], [7.506, 3.24, 13.595], [6.43, 5.413, 12.496], [5.263, 8.869, 7.806], [10.067, 3.094, 11.324], [6.596, 9.34, 10.775], [6.665, 4.502, 8.954], [5.054, 8.915, 11.2], [1.826, 2.934, 9.361], [0.81, 10.486, 6.267], [1.564, 8.834, 13.513], [8.231, 9.89, 6.4], [9.665, 10.008, 14.922], [6.401, 6.938, 13.049], [2.632, 4.813, 12.494], [1.986, 10.114, 12.522], [0.596, 0.721, 8.653], [6.385, 3.804, 12.652], [0.431, 5.517, 13.931], [3.448, 6.298, 5.792], [4.139, 8.991, 5.502], [9.312, 8.996, 16.117], [3.0, 0.522, 11.684], [6.594, 3.041, 11.162], [2.056, 1.378, 8.971], [1.748, 7.451, 12.556], [9.056, 8.298, 10.054], [7.491, 2.059, 17.949], [6.741, 6.925, 10.141], [4.832, 3.48, 13.08], [10.059, 4.469, 10.586], [2.979, 2.106, 12.045], [1.498, 8.148, 5.372], [10.365, 4.466, 8.96], [1.319, 5.825, 12.674], [6.758, 9.815, 5.742], [2.825, 8.132, 7.583], [5.71, 3.507, 9.857], [8.307, 6.558, 8.253], [2.994, 7.885, 5.976], [4.098, 8.229, 10.012], [2.692, 0.438, 10.087], [3.597, 3.625, 12.007], [8.932, 0.849, 6.792], [7.769, 7.662, 12.44], [9.318, 9.075, 5.474], [3.603, 5.219, 7.053], [0.397, 2.699, 7.045], [4.455, 2.186, 7.44], [5.073, 0.924, 6.603], [4.317, 4.022, 10.565], [0.582, 5.634, 11.191], [5.297, 2.321, 8.839], [10.45, 8.149, 7.582], [1.056, 3.74, 8.153], [5.159, 7.787, 12.362], [9.045, 8.014, 8.411], [8.076, 9.159, 7.834], [2.225, 5.62, 23.568], [2.252, 9.736, 19.964], [9.22, 5.62, 23.564], [9.164, 8.571, 18.075], [7.635, 4.597, 17.931], [3.983, 5.885, 19.483], [0.369, 1.847, 17.833], [7.471, 0.665, 19.498], [9.214, 2.81, 23.624], [2.219, 0.369, 23.574], [0.472, 1.661, 23.202], [0.476, 0.408, 21.618], [9.2, 3.245, 18.336], [9.227, 9.499, 22.104], [9.225, 0.371, 23.576], [0.471, 3.134, 21.816], [3.973, 6.909, 23.2], [9.252, 1.78, 19.763], [7.386, 7.305, 17.854], [5.722, 8.059, 23.627], [7.509, 5.939, 19.45], [5.718, 0.369, 23.56], [2.26, 8.49, 18.306], [7.48, 0.402, 21.618], [2.223, 4.247, 22.096], [9.199, 4.538, 19.98], [1.81, 2.857, 16.102], [2.279, 4.512, 19.944], [5.736, 3.222, 18.158], [5.725, 7.048, 19.785], [9.218, 4.245, 22.098], [7.458, 5.656, 21.618], [0.498, 5.901, 19.46], [3.981, 0.666, 19.461], [5.904, 3.51, 16.126], [5.716, 4.249, 22.1], [2.225, 2.812, 23.625], [9.272, 7.035, 19.536], [2.223, 8.062, 23.626], [8.408, 0.232, 14.227], [4.006, 2.061, 17.917], [5.726, 1.749, 19.706], [7.477, 8.38, 21.815], [2.178, 1.764, 19.638], [5.718, 5.617, 23.578], [9.206, 9.745, 19.891], [3.96, 0.4, 21.613], [0.484, 4.416, 18.108], [5.723, 9.491, 22.097], [5.715, 2.81, 23.625], [2.252, 7.058, 19.734], [3.974, 8.376, 21.807], [5.704, 9.738, 19.98], [3.968, 1.66, 23.194], [2.268, 3.235, 18.218], [3.97, 3.124, 21.799], [5.728, 4.518, 19.837], [7.472, 6.909, 23.202], [0.476, 8.38, 21.805], [0.477, 5.657, 21.613], [7.465, 3.13, 21.805], [0.458, 0.56, 19.514], [0.475, 6.913, 23.196], [2.224, 9.498, 22.098], [3.977, 5.653, 21.616], [5.723, 8.489, 18.374], [7.385, 9.793, 18.017], [3.987, 9.748, 17.997], [7.468, 1.663, 23.196], [9.228, 8.06, 23.628], [0.643, 7.19, 17.763], [3.873, 4.562, 17.935], [0.553, 9.672, 18.079], [1.415, 7.512, 10.054], [3.899, 2.926, 15.331], [4.029, 7.269, 17.854], [6.256, 6.923, 14.641], [9.546, 3.099, 16.153], [4.35, 8.011, 14.921], [7.978, 4.869, 15.44], [0.691, 6.395, 15.811], [4.768, 5.6, 16.07], [7.225, 1.588, 15.574], [8.634, 1.543, 12.261], [10.494, 9.152, 13.773]]}, "structure_after_r2SCAN": {"cell_angstrom": [10.5, 10.5, 29.0], "elements": "Si Si O O O Si O Si Si O O Si O O Si O O O O O O Si O O Si Si Si Si O O O Si O O O O Si O Si O O O O O Si O O O Si O O Si O Si O O Si O O O Si O Si O O O O O Si O Si O O O O Hf O Hf O Hf O O Hf O Hf Hf O O Hf O O O Hf O Hf O Hf O O O Hf O Hf O Hf Hf O Hf O O O O O O O O O O O O Hf O O O O Hf Hf O O Hf O O O Hf Hf Hf O Hf O O Hf O O O O Ag Ag O O O Ag Sr Ag Ag Ag Sr O", "tags": "0110110001000111101101101011110110011101111111001001001110100000110001002121111122221222211212122111112211122121112121212212121212222122211122111111111111111", "positions_angstrom": [[5.265, 9.789, 6.428], [7.613, 5.709, 9.454], [0.376, 0.622, 15.131], [4.364, 3.748, 6.833], [8.649, 5.238, 10.584], [0.66, 1.924, 16.07], [2.082, 4.79, 7.484], [4.171, 7.804, 8.442], [0.012, 1.104, 7.155], [4.52, 10.309, 11.743], [4.382, 6.175, 8.161], [0.307, 8.926, 6.164], [2.952, 1.602, 7.638], [2.517, 8.709, 14.899], [7.656, 8.078, 10.885], [7.674, 3.484, 13.565], [6.355, 5.434, 12.331], [5.263, 8.869, 7.806], [10.287, 3.234, 11.404], [6.627, 9.322, 10.746], [6.665, 4.502, 8.954], [5.102, 8.91, 11.192], [1.828, 2.93, 9.35], [0.81, 10.486, 6.267], [1.708, 8.776, 13.54], [8.231, 9.89, 6.4], [9.82, 9.802, 14.884], [6.429, 6.9, 13.018], [2.7, 4.755, 12.499], [2.077, 10.052, 12.511], [0.596, 0.721, 8.653], [6.489, 3.837, 12.592], [0.472, 5.429, 13.842], [3.448, 6.298, 5.792], [4.139, 8.991, 5.502], [9.686, 8.742, 16.059], [3.068, 0.508, 11.686], [6.658, 3.048, 11.14], [2.056, 1.378, 8.971], [1.927, 7.385, 12.624], [9.086, 8.3, 10.051], [7.882, 1.838, 17.872], [6.776, 6.927, 10.125], [4.952, 3.444, 13.086], [10.137, 4.556, 10.589], [3.036, 2.075, 12.103], [1.498, 8.148, 5.372], [10.365, 4.466, 8.96], [1.413, 5.783, 12.624], [6.758, 9.815, 5.742], [2.825, 8.132, 7.583], [5.745, 3.485, 9.87], [8.307, 6.558, 8.253], [2.994, 7.885, 5.976], [4.149, 8.232, 10.012], [2.678, 0.452, 10.105], [3.692, 3.583, 12.039], [8.932, 0.849, 6.792], [7.809, 7.621, 12.427], [9.318, 9.075, 5.474], [3.603, 5.219, 7.053], [0.397, 2.699, 7.045], [4.455, 2.186, 7.44], [5.073, 0.924, 6.603], [4.34, 3.969, 10.573], [0.666, 5.736, 11.144], [5.297, 2.321, 8.839], [10.45, 8.149, 7.582], [1.056, 3.74, 8.153], [5.208, 7.827, 12.399], [9.045, 8.014, 8.411], [8.076, 9.159, 7.834], [2.624, 5.411, 23.457], [2.66, 9.54, 19.848], [9.62, 5.411, 23.454], [9.554, 8.354, 18.031], [7.987, 4.369, 17.848], [4.374, 5.677, 19.374], [0.589, 1.562, 17.672], [7.861, 0.45, 19.406], [9.613, 2.601, 23.513], [2.619, 0.16, 23.463], [0.871, 1.452, 23.091], [0.875, 0.199, 21.508], [9.564, 3.017, 18.236], [9.626, 9.29, 21.994], [9.625, 0.162, 23.465], [0.87, 2.925, 21.705], [4.372, 6.701, 23.09], [9.641, 1.582, 19.692], [7.79, 7.063, 17.738], [6.121, 7.85, 23.517], [7.898, 5.725, 19.36], [6.117, 0.16, 23.45], [2.65, 8.275, 18.214], [7.88, 0.193, 21.507], [2.623, 4.038, 21.986], [9.593, 4.324, 19.857], [2.157, 2.548, 15.997], [2.682, 4.298, 19.816], [6.141, 2.993, 18.096], [6.12, 6.842, 19.674], [9.617, 4.036, 21.988], [7.858, 5.447, 21.508], [0.898, 5.655, 19.358], [4.361, 0.443, 19.346], [6.234, 3.233, 16.059], [6.115, 4.04, 21.99], [2.624, 2.603, 23.514], [9.673, 6.813, 19.44], [2.622, 7.853, 23.516], [8.486, 0.0, 14.342], [4.401, 1.835, 17.804], [6.103, 1.541, 19.609], [7.876, 8.171, 21.705], [2.529, 1.558, 19.459], [6.117, 5.408, 23.468], [9.593, 9.539, 19.796], [4.36, 0.191, 21.502], [0.875, 4.157, 17.996], [6.122, 9.282, 21.986], [6.114, 2.601, 23.514], [2.643, 6.843, 19.637], [4.373, 8.167, 21.697], [6.089, 9.534, 19.86], [4.367, 1.451, 23.084], [2.679, 3.039, 18.083], [4.369, 2.915, 21.689], [6.106, 4.314, 19.735], [7.871, 6.7, 23.092], [0.875, 8.171, 21.695], [0.876, 5.448, 21.503], [7.864, 2.921, 21.695], [0.831, 0.354, 19.408], [0.875, 6.704, 23.086], [2.623, 9.289, 21.988], [4.376, 5.444, 21.506], [6.124, 8.273, 18.266], [7.789, 9.564, 17.935], [4.384, 9.535, 17.874], [7.867, 1.454, 23.086], [9.627, 7.851, 23.517], [1.046, 6.947, 17.674], [4.256, 4.357, 17.802], [0.938, 9.441, 17.996], [0.931, 8.117, 10.613], [4.297, 2.295, 15.248], [4.419, 7.056, 17.746], [6.359, 6.756, 14.611], [9.898, 2.958, 15.949], [4.421, 7.824, 15.088], [8.253, 4.9, 15.479], [0.951, 6.215, 15.716], [4.924, 5.19, 15.752], [7.182, 1.37, 15.397], [9.462, 1.98, 13.147], [10.605, 9.014, 13.66]]}, "run_times": ["melt and quench of 2 cells with the learned potential PET-MAD, 64 runs (157 atoms): 2,708 to 5,599 s each on 4 vCPUs (AMD EPYC, Intel Xeon).", "r²SCAN relaxation, 125 runs (157 atoms): 108 to 845 s each on 16 vCPUs (AMD EPYC, Intel Xeon).", "HSE06 single point, 4 runs (157 atoms): 424 to 968 s each on 16 vCPUs (AMD EPYC, Intel Xeon)."]}